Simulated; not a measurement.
{"formula": "GaPO4", "space_group": "P3_121", "property": "point defect", "of": {"defect": "Sn on Ga's site"}, "method": {"name": "r²SCAN supercell at one k-point, searched from several starting structures in PBEsol, corrected for its size, and set against HSE06's band edges", "program": "VASP 6.6.1, with our DFT code for the band edges and the permittivity, and pydefect 0.10.1 for the correction", "known_error": "Twenty donors' levels were 0.15 eV from measured ones on average, but the seven deeper than 0.1 eV were 0.4 off and the worst 1.4; formation energies were 0.5 eV off for Schottky and Frenkel pairs, nearly all in halides, and a like calculation of neutral oxygen vacancies was 0.8 eV off."}, "notes": ["Charges from +1 to −1 were calculated, in a supercell of 72 atoms whose images lie 9.8 Å apart. There, at one mean-value k-point, away from Γ, VASP relaxed twelve defect structures with PBEsol, and then, with r²SCAN, the best at each charge that the defect held. A relaxation stops, often at its first step in the second functional, once it is predicted to gain under 4 meV more in the first or 8 meV in the second, and that gain is counted. One that runs out of steps may have up to 50 meV left. The size correction (after Kumagai and Oba) uses a static permittivity of 5.5 to 5.6 by axis.", "Only the nearest neighbours are listed, so longer bonds may be left out.", "The remaining notes are on the crystal's structure and ground state.", "The gap in r²SCAN is typically 20 to 30% too narrow, by our tests."], "caution": "Some of these results are doubtful; see the notes after them.", "structure": {"cell": {"a": 4.904, "c": 11.082}, "sites": [["Ga", "3a", 0.4561, 0, "1/3"], ["P", "3b", 0.4559, 0, "5/6"], ["O", "6c", 0.0886, 0.6808, 0.2746], ["O", "6c", 0.1343, 0.7259, 0.7951]], "relaxed_in": "r²SCAN", "starting_structure": "a measured one from the Crystallography Open Database"}, "values": {"stable_charges": null, "transition_levels": null, "formation_energy_with_fermi_level_at_valence_band_top_eV": null, "formation_energy_with_fermi_level_in_mid_gap_eV": null}, "ground_state": {"method": "r²SCAN", "program": "our DFT code", "energy_above_hull_meV_per_atom": 0, "magnetic_order": "none"}, "notes_on_the_results": {"notes": ["The band edges are HSE06's, by our DFT code, 6.7 eV apart. Aligned by the mean electrostatic potential, HSE06's valence-band top lies 0.86 eV below r²SCAN's, and its conduction-band bottom 0.43 eV above r²SCAN's, whose gap is 5.39 eV with the supercell's settings. Unless it is said below, a deep level stays put while those edges move, so its depth changes by that edge's shift.", "The defect's levels aren't settled, since at a charge of −1 the whole cell rearranged. Started from the same rearrangement, the perfect supercell gains nothing that matters in PBEsol, so the rearrangement is the defect's own, and reaches too far for this cell.", "The study goes on without counting those runs of the defect, so none of the numbers below is settled. As the Fermi level rises through the gap, the defect's charge goes from +1 to −1. (+1/−1) lies 4.01 eV above the valence-band top and 2.68 eV below the conduction-band bottom. It takes more than one electron at once, but there the charge 0 lies 0.00 eV higher, so near that a negative U isn't shown. A missing state could only deepen the donor level.", "At a charge of +1, it has 4 O at 1.94 Å, where Ga had 4 O at 1.82 Å. At a charge of −1, it has 4 O at 2.15 to 2.44 Å, where Ga had 4 O at 1.82 Å, and lies 0.7 Å off the site, and one O atom has moved 1.2 Å away from the defect's site.", "Formation energy, not settled: 1.14 eV with the Fermi level in mid-gap (−2.20 eV at the valence-band top and −0.87 eV at the conduction-band bottom), under the conditions of growth that favour the defect most, with chemical potentials, counted from the elements at 0 K, of −0.30 eV for Sn and −1.38 eV for Ga, in equilibrium with solid SnPO₄ (structure by analogy). Where the energy is below zero, the defect would form until it had moved the Fermi level.", "At a charge of −1 the defect can capture a hole from the valence-band top, which frees 4.01 eV. Its luminescence isn't settled, since its levels aren't, so these numbers are only for information. The atoms then move, by 6.4 amu^½ Å in mass-weighted distance, and give 1.62 eV to phonons, so the emission peaks at 2.39 eV. Of that relaxation, 0.38 eV is the correction for the cell's size, mostly for the ions' polarisation beyond it. The motion and its forces are only those within the cell. By the forces that set off that motion, the phonons' mean energy is 58 meV, and so the Huang–Rhys factor is 28. That makes the band 0.72 eV wide at half its height in the cold, and 0.80 eV at 300 K. The two states' parabolas cross 0.88 eV up, which is the classical barrier to capture without light. Any error in HSE06's gap passes into these energies. This capture is at the level (0/−1), 4.01 eV above the valence-band top and 2.68 eV below the conduction-band bottom. That isn't among the levels above, since the state at a charge of 0 misses being stable by 0.00 eV where it comes nearest. In that state, with one unpaired electron and 48% of the atoms' spin on one Sn, it has 4 O at 2.04 to 2.09 Å, where Ga had 4 O at 1.82 Å, and lies 0.4 Å off the site.", "At a charge of −1 at least one starting structure didn't settle, or rearranged the whole cell, and is left out.", "These further numbers aren't settled. Another state at a charge of −1 isn't counted, since the whole cell rearranged. If it is counted, then by r²SCAN's own states, at +1, 0 and −1, (+1/−1) lies 2.85 eV below the conduction-band bottom."]}, "run_times": {"this_property": ["Our DFT code, r²SCAN single point (18 atoms, 50 k-points): 16 s on 4 vCPUs (Intel Xeon).", "Our DFT code, HSE06 single point with band energies (18 atoms, 36 k-points, bands at 1 k-point): 44 s on 16 vCPUs (AMD EPYC).", "Our DFT code, r²SCAN single point with band energies (18 atoms, 108 k-points, bands at 4 k-points): 16 s on 4 vCPUs (AMD EPYC).", "Our DFT code, r²SCAN DFPT Γ-point phonons, permittivity and Born charges with their ground state (18 atoms, 50 k-points, further k-points of its own for the field's response): 2.3 min on 4 vCPUs (Intel Xeon Platinum 8259CL).", "pydefect, finite-size charge corrections, 13 runs: 2 to 4 s each on 4 vCPUs, summing to 32 s.", "Its runs, timed or not, include those on the perfect crystal, and any on an element, but not those behind its hull of competing phases."]}}